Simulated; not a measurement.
{"formula": "Pb2EuS3", "space_group": "P-3m1", "property": "optical response and colour of a metal", "method": {"name": "r²SCAN+rVV10", "program": "dft", "known_error": "In our tests on 21 metals, its reflectance near 633 nm missed the measured one by 4 percentage points in the median, but by 19 to 28 in copper, TiN and AuAl₂, and in an earlier test by 38 in VN."}, "notes": ["The spectrum is that of independent particles, without local fields or spin–orbit coupling. The free electrons' damping isn't calculated, but taken as 0.1 eV. The transitions between bands are smeared by 0.1 eV, and their lifetimes, which would smooth peaks and dips, are left out.", "A reflectance is a flat surface's at normal incidence, and the colour is that of its mirror reflection in daylight. They and ε are means over polarisations. The film is free-standing and has that mean ε, and the sunlight is AM1.5G. The sphere is far smaller than the wavelength, and a value for a range is a mean over photon energy.", "These are the figures of the magnetic order that is given, and can change much with that order. The plasma energy and colour can be far off if the moments are false. r²SCAN+rVV10 misplaces the f levels of Eu, so the transitions from or to them are unreliable.", "The remaining notes are on the crystal's structure and ground state.", "r²SCAN can make the volume of a compound of divalent Eu 5% too small."], "caution": "Some of these results are doubtful; see the notes after them.", "structure": {"cell": {"a": 4.191, "c": 10.284}, "sites": [["Pb", "2d", "1/3", "2/3", 0.3322], ["Eu", "1a", 0, 0, 0], ["S", "1b", 0, 0, 0.5], ["S", "2d", "1/3", "2/3", 0.8407]], "relaxed_in": "r²SCAN+rVV10", "starting_structure": "a calculated one from the Open Quantum Materials Database"}, "values": {"unscreened_plasma_energy_of_free_electrons_eV": null, "polarisation_of_plasmon_and_onset": "none, as they are those of the mean ε", "lowest_plasmon_eV": null, "interband_onset_eV": null, "reflectance_percent": {"450 nm": 34, "550 nm": 28, "633 nm": 27, "650 nm": 27}, "permittivity_at_633_nm": {"ε1": 9.6, "ε2": 2.4}, "interband_ε2": {"0.5 eV": 4.0, "0.75 eV": 4.6, "1 eV": 5.0, "1.25 eV": 4.2, "1.5 eV": 1.9, "2 eV": 2.3, "3 eV": 4.1, "5 eV": 12}, "colour_CIELAB": {"L*": 60, "a*": 1, "b*": -8, "C*": 8}, "sunlight_absorbed_by_an_opaque_piece_percent": 70, "daylight_through_a_10_nm_film_percent": 68, "width_of_hyperbolic_range_eV": 0.0, "absorption_of_a_small_sphere_in_water_um2_per_um3": {"400 to 700 nm": 2.6, "700 to 1350 nm": 2.7}, "mean_interband_ε2_from_800_to_2500_nm": 4.1}, "ground_state": {"method": "r²SCAN+rVV10", "program": "dft", "energy_above_hull_meV_per_atom": 15, "magnetic_order": "ferromagnetic", "kind_of_order_is_decided_in_this_method": false}, "notes_on_the_results": {"notes": ["In this method it is a semimetal, whose few free carriers depend on how the Fermi level is smeared. Their plasma energy comes out about 0.3 eV (0.3 across c and 0.2 along c), which is too rough to count as a value, and the plasmon gets none either.", "Up to 8 eV, the mean ε₂ of the transitions between bands has local peaks of 5.1 at 1.0 eV, 2.9 at 1.8 eV and 25 at 3.9 eV. It is already over 1 at 0.3 eV, the lowest energy that is looked at, so no onset is given.", "Between 0.5 and 5 eV, a small sphere of it in water absorbs with its most prominent peak at 1.24 eV, where its cross-section for each volume is 3.7 μm² per μm³ and ε is 7.7 + 5.6i for the polarisation that absorbs most. By 5 eV that cross-section has risen further, to 42. The sphere's plasmon needs ε₁ near −3.5 and a small ε₂.", "From 3.96 eV to 4.35 eV, ε₁ is negative for one polarisation and positive for another. But to count as hyperbolic it has to be larger in size than ε₂ in both, and no such range is 0.05 eV wide. Within that stretch it comes nearest at 4.28 eV, where ε is −3.4 + 15i across c and 8.6 + 35i along c.", "The remaining notes are on the crystal's structure and ground state.", "The magnetic order is undecided, since the lowest states are too close to rank with confidence.", "r²SCAN puts europium's filled 4f states too high, which often closes a gap, and then makes its magnetic order unreliable. In that functional the crystal's electrons nearly fill whole bands, so the real one may well be a semiconductor.", "Spin–orbit coupling takes the ground state's density of states at the Fermi level from 0.06 to 0.00 per eV per atom.", "r²SCAN+rVV10 can choose the wrong magnetic order in a metal."]}, "run_times": {"this_property": ["r²SCAN+rVV10 single point with independent-particle optics (6 atoms, 576 k-points, 92 bands, k·p interpolation between the k-points, spin-polarised): 38 s on 16 vCPUs (Intel Xeon)."]}}